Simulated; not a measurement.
{"material": "amorphous SiO₂/largely crystalline HfO₂ with an oxide layer of 75% Ga and 25% Be", "family": "dipole layers between amorphous silica and largely crystalline hafnia", "design": {"dopant": "Be", "codopant": "Ga", "share": 75}, "added_cations_1e14_per_cm2": {"Be": 1.81, "Ga": 5.44}, "method": "Learned potentials made this structure. NEP89 quenched the two films, and PET-MAD relaxed them, and then, with every mass set to 25 u, melted the middle of the stack at 5000 K, held it at 3200 K for 4.5 ps, cooled it to 1400 K in 9 ps and then to 100 K, and relaxed it. r²SCAN at 500 eV (PAW, Γ point, dipole correction) then relaxed it for up to 12 steps, towards 0.12 eV/Å. Atoms tagged 0 stayed where the potentials put them, and those tagged 2 moved as one body. The undoped stacks' and crystalline oxides' values were calculated beforehand in the DFT code, with the same PAW files. A threshold shift is the vacuum step of a blank, which is the same stack with a layer of HfO₂, less this stack's.", "check_against_measurements": "This method missed its check: for six elements, differences between mean shifts were 0.32 V off, where 0.25 was allowed and predicting no change gives 0.44. That supports a large change's direction, and not its size. The other quantities are unchecked. No measured shift was compared for Be. No measured shift was compared for Ga.", "limits": "There is no silicon channel, gate metal or fixed charge, and the layer was put at the interface by hand. The potentials have no explicit long-range electrostatics. PET-MAD's energies favour large dipoles more than r²SCAN's do, so it probably exaggerates differences between layers. The slab's free faces can set its gap. The melt's height is fixed by an assumed volume for each oxide, which the added thickness mostly repeats.", "note": "This is one small glass. Its step scatters from glass to glass by 0.6 to 1.2 V, depending on the layer, so only the mean of many is a prediction. A state's shares are as the DFT code divides it among the atoms, and another division would give other shares.", "zero_of_the_shifts": "The blank only adds HfO₂ to HfO₂, which should shift nothing, yet its vacuum step lies 0.26 ± 0.05 V from that of the stack with no layer, for an unknown cause. So the zero of these shifts is unsure by about that much, and those from the blank were mostly more negative than the measured ones.", "threshold_shift_of_all_cells_V": {"mean": 0.163, "standard_error": 0.08, "cells": 128, "mean_from_the_stack_with_no_layer": 0.428}, "r2SCAN": {"vacuum_step_hafnia_less_silica_eV": -1.893, "slab_gap_eV": 4.097, "highest_filled_state_shares": {"O": 0.94, "Si": 0.04, "Hf": 0.0, "Be": 0.02, "Ga": 0.01}, "lowest_empty_state_shares": {"O": 0.45, "Si": 0.0, "Hf": 0.5, "Be": 0.0, "Ga": 0.05}, "threshold_shift_V": 0.309, "largest_force_left_eV_per_angstrom": 0.109, "dopants": {"Be": {"effective_coordination_number": 2.6, "oxygen_bond_angstrom": 1.527, "share_of_its_oxygens_on_Si": 0.8, "share_of_its_oxygens_on_Hf": 0.4}, "Ga": {"effective_coordination_number": 3.73, "oxygen_bond_angstrom": 1.84, "share_of_its_oxygens_on_Si": 0.37, "share_of_its_oxygens_on_Hf": 0.58}}, "Si_O_Si_bridges": 43, "oxygens_on_one_Si": 10, "O_O_bonds": 0}, "structure_from_the_learned_potentials": {"cell_angstrom": [10.5, 10.5, 28.0], "elements": "O O Si O O O O Si O O O Si O O O Si O Si Si O O O O O O O Si O Si Si O O O Si O O Si O Si O Si O O O O Si O O Si O Si O O O O Si O O Si O O Si Si O O Si Si O Si Si O O O Hf O Hf O Hf Hf Hf Hf Hf O O O O O Hf O O O O O O O Hf O Hf O Hf O Hf O O Hf O Hf O Hf O O O Hf O O O O Hf O O O O O Hf O Hf Hf O O O Hf O Hf O O O O Hf O Hf O O O O O O Be Ga Ga O O Ga O Ga Be O Ga Ga O O O O O", "tags": "0111011001111001111101001101100101010000011001100000110001111011000011011112221212222212111212112221222111221211112221221212112112111111222221211111111111111111111", "positions_angstrom": [[8.967, 6.445, 8.17], [1.195, 7.9, 10.666], [2.511, 2.995, 11.578], [4.857, 6.876, 9.722], [9.405, 0.626, 8.056], [8.645, 5.966, 12.422], [9.376, 4.783, 10.319], [9.169, 3.607, 6.301], [5.308, 5.463, 5.343], [5.571, 9.808, 17.211], [7.886, 8.331, 12.835], [7.649, 7.077, 11.865], [6.136, 6.478, 11.935], [7.286, 8.563, 7.934], [1.901, 3.538, 7.583], [1.604, 9.417, 10.735], [8.332, 0.023, 10.355], [2.027, 4.35, 8.971], [9.627, 10.298, 9.425], [2.865, 9.61, 9.736], [4.008, 9.13, 7.423], [3.613, 4.736, 9.123], [6.119, 5.39, 7.775], [0.86, 5.498, 8.844], [4.395, 0.498, 11.697], [8.907, 10.472, 14.087], [3.455, 10.267, 8.418], [8.486, 2.122, 11.904], [3.788, 9.798, 12.526], [6.698, 5.622, 6.223], [3.082, 10.198, 5.261], [0.477, 0.01, 10.297], [2.336, 0.606, 7.595], [7.579, 9.696, 13.614], [7.866, 4.524, 5.876], [1.774, 1.889, 12.484], [9.377, 0.523, 6.43], [7.292, 7.122, 5.868], [1.704, 3.716, 5.981], [3.676, 7.601, 5.128], [1.979, 0.696, 6.0], [2.211, 9.651, 12.246], [3.357, 6.355, 11.903], [3.804, 6.419, 7.307], [4.608, 0.813, 8.941], [3.318, 5.458, 13.363], [6.354, 1.768, 10.514], [8.884, 2.026, 5.977], [8.414, 7.812, 8.845], [9.402, 3.874, 7.886], [4.685, 5.792, 8.498], [0.396, 0.261, 5.852], [1.625, 3.539, 10.324], [2.841, 4.007, 12.845], [2.661, 4.949, 5.418], [9.754, 5.168, 8.791], [0.123, 4.007, 5.619], [10.012, 3.907, 12.977], [7.517, 1.013, 11.333], [4.649, 8.527, 11.999], [7.849, 7.498, 10.317], [7.172, 8.71, 6.3], [9.884, 5.073, 11.856], [3.905, 2.711, 10.8], [8.358, 9.813, 5.931], [4.127, 9.036, 5.806], [3.829, 6.07, 5.724], [2.122, 2.226, 5.424], [4.772, 7.066, 11.329], [4.796, 1.425, 10.447], [5.762, 9.239, 5.634], [9.693, 8.765, 8.935], [7.665, 2.847, 14.922], [7.626, 2.829, 16.864], [5.892, 7.403, 18.092], [3.839, 9.325, 21.338], [0.337, 5.443, 22.818], [2.086, 1.488, 22.441], [3.968, 8.335, 17.693], [7.334, 4.081, 21.348], [5.431, 5.59, 18.771], [2.087, 6.74, 22.446], [9.077, 5.491, 20.866], [7.339, 7.888, 22.872], [9.075, 0.24, 20.855], [0.337, 7.886, 22.868], [3.781, 9.61, 19.266], [0.336, 4.077, 21.343], [7.595, 1.658, 18.617], [0.26, 1.567, 18.953], [0.633, 3.521, 15.342], [5.59, 8.21, 21.057], [9.064, 4.178, 17.275], [2.086, 5.49, 20.862], [5.682, 2.248, 17.144], [0.124, 7.967, 17.548], [7.334, 2.636, 22.87], [7.336, 9.326, 21.338], [9.083, 2.964, 21.054], [9.108, 5.542, 18.772], [9.086, 8.21, 21.054], [0.336, 9.326, 21.339], [7.331, 0.194, 22.812], [0.356, 4.281, 19.171], [7.209, 8.327, 16.898], [0.403, 9.534, 19.065], [9.082, 1.49, 22.44], [5.585, 2.964, 21.056], [2.171, 0.505, 18.754], [5.588, 5.492, 20.864], [3.946, 1.606, 18.818], [7.103, 6.748, 15.769], [0.378, 3.06, 17.503], [3.81, 4.256, 19.12], [3.838, 0.191, 22.811], [2.088, 2.961, 21.051], [0.337, 2.634, 22.863], [9.151, 0.307, 18.706], [5.584, 0.241, 20.852], [3.837, 7.885, 22.868], [7.254, 4.659, 19.136], [2.087, 8.211, 21.054], [7.421, 9.668, 19.137], [5.588, 6.74, 22.451], [9.372, 1.617, 16.763], [3.822, 3.074, 17.267], [5.584, 1.486, 22.441], [2.274, 6.073, 14.397], [5.026, 4.898, 16.864], [0.328, 0.193, 22.811], [5.762, 0.624, 18.682], [1.068, 0.705, 14.94], [2.097, 5.808, 18.787], [10.452, 6.519, 16.217], [2.044, 4.594, 17.134], [2.676, 9.958, 16.984], [7.333, 5.444, 22.828], [9.085, 6.741, 22.45], [3.833, 2.633, 22.87], [3.837, 4.077, 21.345], [2.084, 0.238, 20.858], [8.628, 7.323, 18.028], [3.836, 5.443, 22.82], [3.804, 6.815, 19.131], [9.3, 9.535, 16.852], [6.847, 0.169, 12.554], [1.696, 6.742, 11.413], [8.627, 2.919, 13.458], [1.11, 5.335, 15.532], [2.061, 2.01, 17.371], [3.981, 9.939, 14.184], [1.681, 2.483, 14.217], [0.305, 6.748, 19.129], [9.89, 0.284, 15.522], [5.1, 9.087, 14.992], [3.334, 2.193, 15.238], [2.846, 0.398, 15.431], [5.423, 6.147, 15.472], [4.784, 5.391, 13.98], [2.109, 7.452, 17.476], [0.822, 5.715, 11.94], [6.636, 9.357, 14.906], [4.566, 7.84, 15.738]]}, "structure_after_r2SCAN": {"cell_angstrom": [10.5, 10.5, 28.0], "elements": "O O Si O O O O Si O O O Si O O O Si O Si Si O O O O O O O Si O Si Si O O O Si O O Si O Si O Si O O O O Si O O Si O Si O O O O Si O O Si O O Si Si O O Si Si O Si Si O O O Hf O Hf O Hf Hf Hf Hf Hf O O O O O Hf O O O O O O O Hf O Hf O Hf O Hf O O Hf O Hf O Hf O O O Hf O O O O Hf O O O O O Hf O Hf Hf O O O Hf O Hf O O O O Hf O Hf O O O O O O Be Ga Ga O O Ga O Ga Be O Ga Ga O O O O O", "tags": "0111011001111001111101001101100101010000011001100000110001111011000011011112221212222212111212112221222111221211112221221212112112111111222221211111111111111111111", "positions_angstrom": [[8.967, 6.445, 8.17], [1.242, 7.886, 10.682], [2.52, 2.946, 11.494], [4.918, 6.854, 9.717], [9.405, 0.626, 8.056], [8.701, 5.961, 12.418], [9.392, 4.775, 10.319], [9.169, 3.607, 6.301], [5.308, 5.463, 5.343], [5.672, 9.598, 17.024], [8.021, 8.354, 12.725], [7.706, 7.06, 11.844], [6.189, 6.477, 11.983], [7.286, 8.563, 7.934], [1.901, 3.538, 7.583], [1.638, 9.404, 10.752], [8.359, 0.016, 10.354], [2.02, 4.355, 8.958], [9.65, 10.294, 9.421], [2.882, 9.606, 9.739], [4.008, 9.13, 7.423], [3.595, 4.764, 9.138], [6.119, 5.39, 7.775], [0.86, 5.498, 8.844], [4.429, 0.513, 11.688], [9.013, 10.494, 13.954], [3.455, 10.267, 8.418], [8.523, 2.147, 11.853], [3.873, 9.765, 12.482], [6.698, 5.622, 6.223], [3.082, 10.198, 5.261], [0.499, -0.016, 10.305], [2.336, 0.606, 7.595], [7.688, 9.695, 13.524], [7.866, 4.524, 5.876], [1.81, 1.791, 12.351], [9.377, 0.523, 6.43], [7.292, 7.122, 5.868], [1.704, 3.716, 5.981], [3.676, 7.601, 5.128], [1.979, 0.696, 6.0], [2.286, 9.609, 12.258], [3.43, 6.322, 11.893], [3.804, 6.419, 7.307], [4.608, 0.813, 8.941], [3.385, 5.356, 13.298], [6.386, 1.773, 10.484], [8.884, 2.026, 5.977], [8.414, 7.812, 8.845], [9.402, 3.874, 7.886], [4.685, 5.792, 8.498], [0.396, 0.261, 5.852], [1.612, 3.489, 10.27], [2.828, 3.93, 12.783], [2.661, 4.949, 5.418], [9.754, 5.168, 8.791], [0.123, 4.007, 5.619], [10.057, 3.904, 12.97], [7.55, 1.031, 11.306], [4.722, 8.526, 11.893], [7.83, 7.456, 10.29], [7.172, 8.71, 6.3], [9.93, 5.062, 11.844], [3.935, 2.719, 10.746], [8.358, 9.813, 5.931], [4.127, 9.036, 5.806], [3.829, 6.07, 5.724], [2.122, 2.226, 5.424], [4.84, 7.037, 11.315], [4.83, 1.431, 10.427], [5.762, 9.239, 5.634], [9.699, 8.755, 8.944], [7.731, 2.78, 14.894], [7.729, 2.7, 16.824], [6.049, 7.186, 17.92], [4.012, 9.083, 21.153], [0.51, 5.202, 22.633], [2.259, 1.247, 22.256], [4.112, 8.1, 17.524], [7.507, 3.839, 21.163], [5.6, 5.375, 18.594], [2.26, 6.499, 22.261], [9.25, 5.25, 20.681], [7.512, 7.647, 22.688], [9.248, -0.001, 20.67], [0.51, 7.645, 22.683], [3.961, 9.389, 19.088], [0.509, 3.836, 21.158], [7.718, 1.442, 18.52], [0.407, 1.349, 18.799], [0.745, 3.302, 15.22], [5.762, 7.969, 20.872], [9.258, 3.977, 17.13], [2.259, 5.248, 20.677], [5.808, 2.001, 17.011], [0.298, 7.772, 17.397], [7.507, 2.394, 22.685], [7.509, 9.085, 21.153], [9.256, 2.723, 20.869], [9.301, 5.358, 18.581], [9.259, 7.969, 20.869], [0.508, 9.084, 21.154], [7.504, -0.048, 22.627], [0.545, 4.072, 18.999], [7.375, 8.128, 16.752], [0.552, 9.318, 18.909], [9.255, 1.248, 22.255], [5.758, 2.722, 20.871], [2.316, 0.286, 18.594], [5.761, 5.251, 20.679], [4.079, 1.391, 18.673], [7.276, 6.573, 15.595], [0.523, 2.832, 17.35], [3.985, 4.039, 18.946], [4.011, -0.051, 22.626], [2.261, 2.72, 20.866], [0.51, 2.392, 22.678], [9.288, 0.106, 18.53], [5.757, -0.0, 20.667], [4.01, 7.644, 22.683], [7.425, 4.409, 18.911], [2.26, 7.97, 20.869], [7.572, 9.435, 18.93], [5.761, 6.498, 22.266], [9.464, 1.426, 16.659], [3.972, 2.857, 17.112], [5.757, 1.245, 22.256], [2.372, 5.979, 14.355], [5.248, 4.666, 16.697], [0.501, -0.048, 22.626], [5.881, 0.399, 18.512], [1.207, 0.541, 14.821], [2.252, 5.588, 18.609], [10.546, 6.235, 16.174], [2.221, 4.369, 16.961], [2.78, 9.726, 16.842], [7.506, 5.202, 22.643], [9.258, 6.5, 22.265], [4.006, 2.392, 22.685], [4.01, 3.836, 21.16], [2.257, -0.003, 20.673], [8.789, 7.152, 17.897], [4.009, 5.202, 22.635], [3.966, 6.588, 18.952], [9.477, 9.336, 16.67], [6.886, 0.182, 12.534], [1.753, 6.726, 11.413], [8.674, 2.903, 13.427], [1.208, 5.116, 15.4], [2.214, 1.78, 17.213], [4.138, 9.827, 14.132], [1.812, 2.305, 14.097], [0.479, 6.553, 18.982], [10.026, 0.143, 15.387], [5.269, 8.989, 14.955], [3.471, 2.033, 15.093], [2.966, 0.243, 15.344], [5.602, 5.951, 15.304], [4.855, 5.168, 13.878], [2.262, 7.221, 17.297], [0.877, 5.684, 11.901], [6.807, 9.254, 14.823], [4.746, 7.648, 15.568]]}, "run_times": ["melt and quench of 2 cells with the learned potential PET-MAD, 64 runs (163 atoms): 2,956 to 6,486 s each on 4 vCPUs (AMD EPYC).", "r²SCAN relaxation, 128 runs (163 atoms): 114 to 1,093 s each on 16 vCPUs (AMD EPYC, Intel Xeon).", "HSE06 single point, 4 runs (163 atoms): 380 to 1,127 s each on 16 vCPUs (AMD EPYC, Intel Xeon)."]}